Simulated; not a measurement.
{"molecule": "Ti(tBu)(OMe)3", "what": "The cross section and rate for the ionisation of (tert-butyl)trimethoxotitanium by electrons, with its polarisability, in the gas", "formula": "C7H18O3Ti", "ligands": {"tBu": "tert-butyl", "OMe": "methoxo"}, "about": "Each species is calculated as one molecule in vacuum, in its lowest form found. Molecules are chosen to fill series, and some have never been made.", "series": ["The ions of M(tBu)(OMe)3, in the gas", "The ions of Ti(OMe)3X, in the gas"], "method": {"structure": "The lowest form found of the neutral, a singlet, from starts that the learned potential OrbMol-v2 proposed. It was relaxed in ωB97X-D3(BJ), in PySCF.", "cross_section": "The binary-encounter-Bethe (BEB) model of Kim and Rudd (Phys. Rev. A 50, 3954), a formula with no fitted constant, on the binding and kinetic energies of Hartree–Fock orbitals from PySCF 2.15.1. Those are in def2-TZVP. The level with the largest share (99%) of the orbital that ωB97X-D3(BJ)'s ion lacks is moved to ωB97M-V's vertical ionisation energy, as is any that lies above that, and the others keep Hartree–Fock's energies, which are often too deep. The rates depend strongly on those levels, so they're rougher than the peak. It's the total over all the ions that a collision gives, but leaves out excitation followed by autoionisation. Orbitals of like energies are listed together. Atoms beyond Ne have that basis uncontracted, and SBKJC core potentials, after Huo and Kim (Chem. Phys. Lett. 319, 576). Ionisation from those cores is left out.", "on_G₀W₀'s_levels": "The same sum, on ωB97X-D3(BJ)'s orbitals in that basis, with their binding energies from PySCF's G₀W₀ (density-fitted, by analytic continuation), and with no level moved. Each estimates a band of the photoelectron spectrum, without spin–orbit coupling, though beyond about 20 eV a real band often breaks up into satellites. Levels that DFT puts deeper than 40 eV only keep DFT's energies, and are marked so. A level's make-up is Löwdin's, in the free atoms' orbitals.", "dipole_and_polarisability": "ωB97M-V without its VV10 term, in PySCF, with all electrons in x2c-TZVPPall and diffuse functions. The polarisability is the electronic part alone, from the dipole in small static fields."}, "checks_against_measurements": ["On 1 measured peak cross section of a transition metal's compound, BEB on Hartree–Fock's levels is off by 0.30 Å² (2.0%), but that is too few to judge. BEB on G₀W₀'s levels is off by 9.7%.", "The rates, and the cross sections away from the peak, aren't checked.", "On 23 measured first photoelectron bands of transition metals' compounds (mostly closed shells), G₀W₀ is off by a mean of 0.25 eV (2.6%) and at most 0.7 eV, which passes the limit of 5% that was set beforehand. Their deeper levels aren't checked.", "On 16 measured polarisabilities (of hydrides, halides, three metallocenes and OsO4), ωB97M-V is off by a mean of 0.31 Å³ (3.6%), which passes the limit of 6% that was set beforehand, as do its trends. It had no case like this one, so this counts as unchecked."], "vertical_ionisation_energy_eV": {"ωB97M-V": 7.92, "PBE0-D3(BJ)": 7.71, "r²SCAN-D4": 7.49, "B2GP-PLYP-D3(BJ)": 7.75}, "Hartree–Fock_orbitals_[binding_eV,kinetic_eV,electrons]": [[9.3, 45.2, 2, "moved to the ionisation energy"], [12.0, 52.5, 6], [12.1, 50.3, 2], [12.4, 36.5, 4], [12.5, 48.5, 4], [13.7, 28.3, 2], [14.3, 26.8, 4], [15.8, 27.0, 4], [16.3, 31.2, 2], [16.4, 36.2, 2], [16.6, 44.0, 4], [16.8, 36.3, 6], [17.1, 43.6, 6], [19.7, 35.8, 2], [24.6, 44.0, 6], [25.0, 34.6, 4], [28.9, 34.9, 2], [35.6, 72.1, 6], [52.0, 65.8, 6], [82.2, 37.6, 2], [305.7, 436.0, 14], [558.8, 794.4, 6]], "BEB_cross_section_Å²": {"8 eV": 0.014, "10 eV": 0.387, "12 eV": 0.744, "15 eV": 2.78, "20 eV": 8.05, "30 eV": 16.7, "50 eV": 24.4, "70 eV": 26.5, "100 eV": 26.4, "200 eV": 21.6, "500 eV": 13.0, "1000 eV": 7.93}, "its_peak": {"eV": 81, "Å²": 26.7}, "BEB_rate_coefficient_for_Maxwellian_electrons_m³_per_s": {"kT = 2 eV": {"value": 6e-16, "with_the_methods'_highest_and_lowest_ionisation_energies": [6e-16, 7.3e-16]}, "kT = 3 eV": {"value": 4.5e-15, "with_the_methods'_highest_and_lowest_ionisation_energies": [4.5e-15, 4.9e-15]}, "kT = 5 eV": {"value": 3e-14, "with_the_methods'_highest_and_lowest_ionisation_energies": [3e-14, 3.1e-14]}, "kT = 10 eV": {"value": 1.7e-13, "with_the_methods'_highest_and_lowest_ionisation_energies": [1.7e-13, 1.7e-13]}}, "on_G₀W₀'s_levels": {"G₀W₀_levels_[binding_eV,kinetic_eV,electrons,make-up]": [[8.1, 48.6, 2, "51% C 2p"], [10.3, 58.4, 2, "75% O 2p"], [10.6, 55.5, 6, "65% O 2p"], [11.0, 54.4, 4, "55% O 2p"], [11.4, 35.5, 4, "72% C 2p, 23% H 1s"], [12.8, 29.0, 2, "56% C 2p, 42% H 1s"], [13.3, 27.4, 4, "60% C 2p, 37% H 1s"], [14.6, 27.9, 4, "66% C 2p, 27% H 1s"], [14.8, 36.5, 2, "50% C 2p, 22% H 1s"], [15.0, 31.9, 2, "54% C 2p, 25% H 1s"], [15.1, 43.9, 4, "38% O 2p, 37% C 2p"], [15.3, 37.1, 4, "44% C 2p, 28% O 2p"], [15.4, 32.9, 2, "50% C 2p, 23% O 2p"], [15.4, 43.0, 4, "37% C 2p, 35% O 2p"], [15.6, 44.2, 2, "41% O 2p, 34% C 2p"], [17.4, 36.7, 2, "40% C 2p, 29% C 2s"], [21.8, 46.2, 6, "36% C 2s, 31% H 1s"], [21.9, 35.5, 4, "48% C 2s, 33% H 1s"], [24.6, 35.6, 2, "65% C 2s, 20% H 1s"], [30.0, 72.1, 6, "64% O 2s"], [44.4, 64.7, 6, "97% Ti 3p", "DFT's"], [69.5, 36.9, 2, "96% Ti 3s", "DFT's"], [279.7, 435.5, 14, "99% C 1s", "DFT's"], [522.6, 793.8, 6, "100% O 1s", "DFT's"]], "BEB_cross_section_Å²": {"10 eV": 0.309, "12 eV": 1.37, "15 eV": 4.23, "20 eV": 11.1, "30 eV": 20.9, "50 eV": 29.1, "70 eV": 31.1, "100 eV": 30.6, "200 eV": 24.7, "500 eV": 14.7, "1000 eV": 8.94}, "its_peak": {"eV": 77, "Å²": 31.2}, "BEB_rate_coefficient_for_Maxwellian_electrons_m³_per_s": {"kT = 2 eV": 8.1e-16, "kT = 3 eV": 6.3e-15, "kT = 5 eV": 4e-14, "kT = 10 eV": 2.1e-13}, "agreement": "Its first level, at 8.14 eV, is 3% above ωB97M-V's vertical ionisation energy. Its peak is 17% above that on Hartree–Fock's levels, and its rate at kT = 3 eV is 41% above theirs."}, "in_ωB97M-V": {"dipole_moment_D": 1.32, "mean_polarisability_Å³": 21.6}, "atoms_in_ωB97X-D3(BJ)_Å": "Ti 0.000 0.000 0.000; C -1.146 -2.437 1.156; C -1.633 -1.049 0.732; C -2.665 -1.146 -0.393; C -2.190 -0.271 1.927; H -1.987 -3.053 1.529; H -0.401 -2.376 1.967; H -0.686 -2.981 0.315; H -3.577 -1.674 -0.048; H -2.272 -1.705 -1.259; H -2.977 -0.149 -0.748; H -3.051 -0.803 2.378; H -2.543 0.731 1.631; H -1.432 -0.142 2.718; C 0.539 -1.020 -2.827; O 0.531 -0.945 -1.427; H 0.144 -0.093 -3.280; H -0.085 -1.865 -3.166; H 1.567 -1.180 -3.196; C -0.767 2.955 0.024; O -0.658 1.621 -0.393; H -1.812 3.183 0.297; H -0.466 3.636 -0.789; H -0.127 3.153 0.903; C 2.350 -0.582 1.856; O 1.173 -0.007 1.356; H 3.067 0.205 2.146; H 2.126 -1.192 2.748; H 2.830 -1.232 1.102", "run_times": ["ωB97X-D3(BJ) relaxations of a neutral species, with its vibrations, and its single points in four functionals and with spin–orbit coupling, and its ions at that structure, its Hartree–Fock orbitals and its dipole in small fields, in PySCF (29 atoms): 1,368 s on 16 vCPUs (AMD EPYC).", "ωB97X-D3(BJ) single points of a neutral and its cation, with the neutral's Hartree–Fock orbitals and G0W0 levels, in PySCF (29 atoms): 383 s on 16 vCPUs (AMD EPYC)."]}